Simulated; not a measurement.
{"formula": "PtGeS4", "space_group": "C2/m", "property": "phonon spectrum", "method": {"name": "harmonic phonons by finite displacements in r²SCAN+rVV10", "program": "The DFT code for the forces and phonopy 4.13 for the interpolation, with our own scripts for the force constants and sums", "known_error": "In our tests of r²SCAN on insulators without moments, the highest optical frequency at Γ, without any longitudinal shift, was typically 1.3% from the measured one (91 crystals) and the entropy at 298 K 1.2% (62), with nine in ten within about 6 and 4%, but one soft polar mode was 30% too low."}, "notes": ["The force constants are from frozen waves at 6 distinct wavevectors, on a superlattice that is at least 6 Å across.", "The LO–TO splitting is from Born charges and ε∞ found by perturbation theory with r²SCAN.", "The sums over the modes are given whether or not the crystal survives to each temperature, and leave out anharmonicity and thermal expansion.", "An instability between the calculated wavevectors could be missed, as could a weak one to a uniform strain.", "The Debye temperature is that of a Debye spectrum with the same mean frequency, and can lie far from the usual one, which rests on the sound waves.", "The dispersion's lines are in the reciprocal axes of the conventional cell, and run from Γ up to the wave that doubles the primitive cell. A point with * is interpolated, which is least sure for the lowest branches, and can make a real mode imaginary. At ζ = 0 the longitudinal modes have their shift for that direction. On a superlattice under 10 Å across, a low mode with * can be off by half or more, as one was in our test of HfVGe.", "Wavevectors q are in the reciprocal axes of the conventional cell.", "The values leave out spin–orbit coupling.", "The remaining notes are on the crystal's structure and ground state.", "The gap in r²SCAN+rVV10 is typically 20 to 30% too narrow, by our tests."], "caution": "Some of these results are doubtful; see the notes after them.", "values": {"has_imaginary_modes": false, "highest_frequency_cm-1": 368, "optical_frequencies_at_gamma_cm-1": [131, 132, 206, 215, 237, 264, 275, 307, 315, 317, 318, 330, 341, 353, 368], "frequencies_at_zone_boundary_cm-1": {"q = (1, 0, 0)": [28, 29, 48, 130, 132, 197, 218, 240, 256, 280, 304, 310, 312, 323, 331, 347, 356, 364], "q = (1, 0, 1/2)": [64, 72, 86, 102, 132, 178, 219, 226, 299, 303, 306, 307, 318, 324, 334, 342, 343, 353], "q = (0, 0, 1/2)": [67, 77, 86, 100, 132, 183, 216, 231, 301, 304, 309, 310, 312, 321, 332, 343, 345, 353], "q = (1/2, 1/2, 0)": [104, 106, 158, 164, 185, 215, 254, 260, 280, 302, 304, 308, 316, 321, 325, 326, 330, 353], "q = (1/2, 1/2, 1/2)": [108, 114, 127, 155, 194, 216, 234, 248, 278, 290, 296, 300, 310, 320, 329, 346, 349, 368]}, "dispersion_cm-1": {"(ζ, 0, 0)": {"ζ = 0": [0, 0, 0, 131, 134, 206, 215, 237, 264, 275, 307, 315, 317, 319, 330, 342, 354, 368], "ζ = 1/4*": [10, 11, 18, 131, 133, 205, 216, 238, 262, 276, 306, 314, 318, 318, 330, 343, 354, 367], "ζ = 1/2*": [19, 21, 34, 131, 132, 202, 217, 239, 260, 278, 305, 312, 315, 320, 331, 345, 354, 366], "ζ = 3/4*": [26, 27, 44, 131, 132, 199, 218, 240, 257, 280, 304, 311, 313, 322, 331, 346, 356, 365], "ζ = 1": [28, 29, 48, 130, 132, 197, 218, 240, 256, 280, 304, 310, 312, 323, 331, 347, 356, 364]}, "(0, ζ, 0)": {"ζ = 0": [0, 0, 0, 132, 146, 206, 215, 258, 264, 275, 307, 315, 318, 330, 334, 341, 353, 368], "ζ = 1/4*": [60, 83, 125, 135, 189, 207, 237, 260, 275, 296, 298, 307, 317, 320, 333, 336, 342, 354], "ζ = 1/2*": [102, 108, 157, 165, 185, 215, 254, 261, 280, 301, 306, 308, 316, 322, 324, 328, 330, 353], "ζ = 3/4*": [67, 92, 125, 136, 186, 209, 234, 261, 277, 288, 292, 305, 319, 320, 334, 340, 341, 351], "ζ = 1": [28, 29, 48, 130, 132, 197, 218, 240, 256, 280, 304, 310, 312, 323, 331, 347, 356, 364]}, "(0, 0, ζ)": {"ζ = 0": [0, 0, 0, 131, 132, 206, 230, 237, 264, 299, 307, 315, 317, 325, 330, 345, 353, 368], "ζ = 1/8*": [15, 26, 41, 127, 128, 208, 225, 236, 268, 301, 307, 313, 316, 326, 331, 345, 351, 366], "ζ = 1/4*": [31, 51, 80, 113, 121, 211, 212, 234, 279, 304, 307, 309, 315, 328, 334, 342, 346, 362], "ζ = 3/8*": [50, 73, 94, 110, 114, 195, 214, 232, 292, 305, 308, 308, 313, 327, 333, 339, 346, 357], "ζ = 1/2": [67, 77, 86, 100, 132, 183, 216, 231, 301, 304, 309, 310, 312, 321, 332, 343, 345, 353]}}, "density_of_states": {"bin_width_cm-1": 20, "percent_of_modes": [0, 1, 2, 3, 4, 6, 5, 3, 2, 4, 5, 3, 4, 6, 11, 15, 14, 11, 2]}, "mean_frequency_cm-1": 248, "mean_frequency_by_element_cm-1": {"Pt": 160, "Ge": 187, "S": 285}, "debye_temperature_of_the_mean_frequency_K": 475, "widest_gap_cm-1": 0, "zero_point_energy_meV_per_atom": 46.0, "vibrational_free_energy_meV_per_atom": {"50 K": 46, "100 K": 44, "200 K": 32, "298 K": 11, "600 K": -95, "1000 K": -293}, "vibrational_entropy_J_per_K_mol_atoms": {"50 K": 1.7, "100 K": 6.2, "200 K": 16.5, "298 K": 24.8, "600 K": 41.0, "1000 K": 53.5}, "isochoric_heat_capacity_J_per_K_mol_atoms": {"50 K": 3.5, "100 K": 10.3, "200 K": 18.9, "298 K": 21.9, "600 K": 24.1, "1000 K": 24.6}, "isochoric_specific_heat_at_298_K_J_per_g_K": 0.332, "mean_on_site_force_constant_N_per_m": {"Pt": 385, "Ge": 177, "S": 162}, "rms_displacement_along_one_axis_at_298_K_Å": {"Pt": 0.066, "Ge": 0.082, "S": 0.081}, "rms_displacement_along_one_axis_at_0_K_Å": {"Pt": 0.027, "Ge": 0.04, "S": 0.047}, "rms_displacement_by_axis_at_298_K_Å": {"Pt": {"a": 0.08, "b": 0.056, "c": 0.058}, "Ge": {"a": 0.103, "b": 0.071, "c": 0.069}, "S": {"a": 0.088, "b": 0.077, "c": 0.077}}}, "structure": {"cell": {"a": 11.443, "b": 3.477, "c": 5.988, "beta": 100.33}, "sites": [["Pt", "2a", 0, 0, 0], ["Ge", "2d", 0, 0.5, 0.5], ["S", "4i", 0.1191, 0, 0.3687], ["S", "4i", 0.3859, 0, 0.1257]], "relaxed_in": "r²SCAN+rVV10", "starting_structure": "a calculated one from the Alexandria database"}, "ground_state": {"method": "r²SCAN+rVV10", "program": "dft", "energy_above_hull_meV_per_atom": 12, "magnetic_order": "none"}, "notes_on_the_results": {"notes": ["The optical frequencies at Γ are without the shift of the longitudinal modes, which takes none above the highest.", "The zone's boundary is listed only where a wave doubles the cell. The softest mode there has 50% of its kinetic energy on Pt, 31% on S and 19% on Ge, and moves the atoms mostly along b.", "The spectrum has no gap wider than 6 cm⁻¹.", "The displacements are rough, since they rest on long waves that slide layers, chains or molecules past one another."]}, "run_times": {"this_property": ["r²SCAN+rVV10 single point, 17 runs (6 atoms, 192 k-points): 9 to 16 s each on 4 vCPUs (AMD EPYC), summing to 4.2 min.", "r²SCAN+rVV10 single point, 41 runs (12 atoms, 96 k-points): 8 to 14 s each on 16 vCPUs, summing to 7.2 min.", "r²SCAN DFPT permittivity and Born charges with their ground state (6 atoms, 128 k-points, further k-points of its own for the field's response): 17 s on 16 vCPUs (AMD EPYC).", "phonopy, phonon spectrum and thermal properties from given force constants (6 atoms): 2 s on 4 vCPUs (Intel Xeon).", "phonopy, phonon density of states from given force constants (6 atoms): 2 s on 4 vCPUs (Intel Xeon).", "phonopy, phonon dispersion from given force constants (6 atoms): 1 s on 4 vCPUs (Intel Xeon).", "Together these used 2.3 vCPU-hours."]}}